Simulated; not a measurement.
{"formula": "SrAl2Te4", "space_group": "I422", "property": "orbital make-up of the electronic states", "method": {"name": "r²SCAN+rVV10, with Löwdin's projections of the states", "program": "our DFT code", "known_error": "In our tests on 61 crystals, our DFT code and VASP agreed within 0.05 eV on a centre and 1 point on a share nine times in ten, but another choice of orbitals often changes a share by 10 to 60% of itself, and typically moves a centre by 0.1 eV, or by 0.3 for an early metal's d and 0.7 for a metal's p."}, "notes": ["Our DFT code projects the states on free atoms' orbitals, made orthogonal by Löwdin's method, and our own script averages over energy, so counts and shares are approximate.", "A shell's centre is the mean energy of the middle 80% of its filled states, over all its element's atoms, and its marks are the means around their 10% and 90% points. Its count includes its share of the bonds, so a formally empty shell has one too.", "Energies are from the valence-band top, and states are counted down to −17 eV. A shell may have gaps between its marks, so its centre is a mean and needn't be a level. Weight in a distant band can pull a mark far out, and the centre too.", "The shares of the highest filled and the lowest empty state are means over any states that are degenerate with them. Those within 0.3 eV can differ, since a flatter band nearby can outweigh that state.", "The empty d shell of Sr is projected on for the shares, and not for the counts.", "The d shell of Sr is wide enough to take in part of the neighbours' states, so its weight in the filled states can be too high.", "These states are calculated without spin–orbit coupling, which would split Te 5p.", "The remaining notes are on the crystal's structure and ground state.", "The gap in r²SCAN+rVV10 is typically 20 to 30% too narrow, by our tests.", "With spin–orbit coupling a gap in r²SCAN+rVV10 is usually too narrow, so it needn't be nearer the real one than the gap without."], "caution": "Some of these results are doubtful; see the notes after them.", "values": {"filled_shells": {"Al 3p": {"electrons_per_atom": 1.8, "centre_eV": null, "lower_mark_eV": null, "upper_mark_eV": -1.2}, "Te 5s": {"electrons_per_atom": 1.7, "centre_eV": -10.42, "lower_mark_eV": -11.4, "upper_mark_eV": -6.3}, "Te 5p": {"electrons_per_atom": 4.6, "centre_eV": -1.88, "lower_mark_eV": -4.3, "upper_mark_eV": -0.5}}, "shares_within_0.3_eV_of_the_valence_band_top_percent": {"Te 5p": 91, "Al 3p": 4, "Sr 4d": 3, "Te 5s": 1, "the rest": 2}, "shares_within_0.3_eV_of_the_conduction_band_bottom_percent": {"Te 5p": 25, "Sr 4d": 15, "Al 3p": 2, "the rest": 58}, "shares_of_the_highest_filled_state_percent": {"Te 5p": 87, "Al 3p": 11, "the rest": 2}, "shares_of_the_lowest_empty_state_percent": {"Te 5p": 23, "Sr 4d": 16, "the rest": 61}}, "structure": {"cell": {"a": 8.312, "c": 6.688}, "sites": [["Sr", "2a", 0, 0, 0], ["Al", "4c", 0, 0.5, 0], ["Te", "8j", 0.1727, 0.6727, 0.25]], "relaxed_in": "r²SCAN+rVV10", "starting_structure": "a calculated one from the Materials Project"}, "ground_state": {"method": "r²SCAN+rVV10", "program": "our DFT code", "energy_above_hull_meV_per_atom": 13, "magnetic_order": "none"}, "notes_on_the_results": {"notes": ["Part of Al 3p lies far down, among the s bands, which pull its lower mark down to −10.7 eV, and can pull its centre too, which comes out at −4.77 eV, so neither is given as a value.", "The rest of the states lies in shells that aren't named, such as most elements' outer s, or in no orbital, as between the atoms. At the conduction-band bottom it is so large that the named shells are a poor description. Most metals' empty p shells aren't projected on, so their neighbours' counts and shares take in part of that weight.", "The remaining notes are on the crystal's structure and ground state.", "The crystal lies 13 meV per atom above another structure of this formula, one built by analogy with a form of BaAl₂Te₄, in space group P4/nbm."]}, "run_times": {"this_property": ["Our DFT code, r²SCAN+rVV10 single point with density of states, 2 runs (7 atoms, 5×5×5 k-mesh, 11×11×11 k-mesh for the density of states): 19 to 21 s each on 16 vCPUs (AMD EPYC).", "Of these, the runs added for the analysis of the shells (methods run: r²SCAN+rVV10) used 5.6 vCPU-minutes.", "Of these, the runs added for the analysis of the band edges (methods run: r²SCAN+rVV10) used 5.1 vCPU-minutes.", "A calculation may also rest on runs that weren't added for it."]}}